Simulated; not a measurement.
{"material": "amorphous Al₆₀Zr₄₀ oxide", "nominal_atomic_percent": {"Al": 22.22, "O": 62.96, "Zr": 14.81}, "how_its_cells_were_made": "The learned potential PET-MAD-S 1.6 cooled 6 melts of about 99 atoms (starting temperature 3600 to 4000 K) at 79 to 87 K/ps, with its pressure corrected to DFT's, to 45% of their starting temperature, and then to 300 K in a few ps. VASP, in r²SCAN+rVV10 without spin, then relaxed each glass's atoms and volume at 0 K. Springs kept the hot anions from pairing. So fast a quench leaves more disorder than a real glass has, and the composition may really crystallise or unmix.", "cell": "Number 3 of 6. One cell's values scatter about the glass's.", "atoms_in_the_cell": {"Al": 22, "O": 61, "Zr": 14}, "structure": {"method": "A learned potential's quench, last relaxed in r²SCAN+rVV10 by our DFT code.", "cubic_cell_side_angstrom": 10.395, "positions_angstrom": {"Al": [[0.83, 5.59, 2.51], [1.48, 9.41, 9.75], [4.91, 6.53, 8.65], [10.36, 8.36, 7.6], [2.71, 4.69, 9.15], [4.76, 0.59, 2.52], [6.2, 6.09, 4.52], [2.1, 1.66, 9.39], [7.79, 9.58, 8.96], [7.43, 0.85, 1.26], [2.56, 7.1, 0.72], [9.16, 7.51, 3.82], [7.49, 0.78, 4.43], [7.34, 7.99, 1.11], [1.36, 7.12, 5.22], [4.58, 4.17, 6.59], [0.1, 5.2, 7.03], [9.72, 1.3, 7.75], [3.47, 5.22, 4.08], [0.23, 3.76, 9.7], [10.01, 7.86, 0.55], [4.7, 8.42, 2.49]], "O": [[8.8, 5.03, 7.52], [5.57, 7.52, 5.4], [2.32, 4.76, 2.88], [0.62, 7.98, 9.18], [0.42, 2.14, 8.9], [0.97, 9.71, 3.31], [1.73, 1.32, 0.7], [9.38, 2.42, 6.42], [4.34, 4.04, 1.14], [8.25, 3.47, 4.05], [3.65, 7.07, 2.08], [1.59, 4.04, 0.37], [9.27, 0.88, 4.15], [0.89, 6.74, 1.15], [0.42, 6.89, 6.7], [0.11, 9.61, 0.49], [1.05, 4.75, 8.42], [3.85, 1.82, 3.47], [5.83, 4.92, 9.67], [4.96, 9.65, 1.25], [6.27, 9.36, 8.09], [3.45, 3.91, 5.25], [7.87, 6.63, 4.69], [9.33, 8.61, 5.22], [5.66, 7.49, 10.23], [8.65, 8.39, 7.94], [6.75, 3.02, 7.94], [1.38, 1.54, 5.51], [8.99, 1.61, 1.57], [2.82, 8.7, 0.17], [3.25, 2.97, 9.21], [8.17, 0.77, 8.36], [6.23, 7.56, 2.43], [3.92, 5.2, 7.81], [1.12, 2.25, 2.99], [8.46, 7.2, 10.26], [4.27, 1.63, 1.08], [10.02, 4.37, 2.55], [6.59, 6.61, 7.84], [1.85, 8.78, 5.7], [7.07, 9.94, 5.67], [9.04, 4.19, 10.23], [5.25, 0.93, 9.16], [4.31, 0.12, 6.26], [8.91, 8.03, 2.14], [2.56, 0.08, 8.84], [0.11, 10.14, 7.3], [7.22, 5.31, 1.44], [3.02, 6.64, 5.01], [0.49, 4.53, 5.48], [6.85, 2.44, 0.76], [5.09, 5.36, 3.4], [7.53, 9.69, 0.34], [4.52, 2.46, 6.94], [6.71, 1.96, 5.48], [0.38, 6.76, 3.8], [4.27, 9.53, 3.75], [4.07, 8.03, 7.94], [6.62, 0.66, 2.86], [3.44, 6.07, 10.02], [6.04, 4.82, 5.79]], "Zr": [[6.09, 0.98, 7.22], [7.39, 8.08, 6.34], [10.26, 3.0, 4.45], [8.27, 3.71, 1.86], [0.31, 0.63, 2.01], [5.23, 5.8, 1.26], [0.37, 10.17, 5.13], [3.36, 1.8, 5.39], [5.25, 2.82, 10.0], [7.71, 5.57, 9.24], [7.66, 3.62, 6.27], [2.74, 2.87, 1.78], [3.92, 8.59, 5.87], [4.56, 9.43, 9.56]]}}, "density": {"method": "The volume that VASP's r²SCAN+rVV10 gave after the learned potential's quench.", "known_error": "It was 4% from the measured density (root mean square) in 45 oxide glasses and dense films.", "g_per_cm3": 4.21}, "thermal_conductivity": {"method": "Calculated by the harmonic theory of Allen and Feldman, in r²SCAN+rVV10 without spin, by our plane-wave PAW DFT code. That relaxed the cell's atoms again at its volume, to 0.003 eV/Å, and found its force constants by perturbation theory, at 500 eV and Γ. They were interpolated to 4×4×4 wavevectors, with the long-ranged forces of the Born charges. A mode's diffusivity sums its couplings to the others by the heat flux, and we gave that sum's delta function a Gaussian's standard deviation of 1.4 meV, which is four spacings of the lower half of the modes. The modes have Bose–Einstein statistics, and the structure is frozen at every temperature. Anharmonicity, the long free paths of sound waves, any electrons' heat and a film's interfaces are left out.", "known_error": "It usually reads low, and it failed its check on films. For about 55 bulk oxide glasses at room temperature, it gave a median 0.8 of the measured value, and 0.65 to 1.1 for eight in ten. About a quarter of those were measured as diffusivities, which we multiplied by our own heat capacities. For 19 oxide and nitride films the median was 0.8 too, but that range was 0.5 to 1.6, and it predicted the changes between one laboratory's films no better than assuming none. In–Zn and In–Ga–Zn oxides read 0.45 to 0.75, and no oxide of Hf or Zr could be checked. Other temperatures are nearly unchecked, and the cold values can be much lower still, as Si₃N₄'s was at 100 K.", "at_300_k_w_per_m_k": 1.18, "along_x_y_and_z_at_300_k_w_per_m_k": [1.19, 1.2, 1.16], "by_temperature_w_per_m_k": {"100 K": 0.507, "150 K": 0.763, "200 K": 0.95, "250 K": 1.09, "300 K": 1.18, "400 K": 1.31, "500 K": 1.38, "600 K": 1.43}}, "dielectric_response": {"method": "Perturbation theory in r²SCAN+rVV10 by our DFT code, on a shifted 2×2×2 mesh, with the ions' part from the harmonic modes at Γ. One soft mode can dominate that part in a cell.", "known_error": "These weren't themselves checked against measurements. In 356 oxide cells both constants were a median 2% above those of a method in VASP, whose static constant erred by about 25% against measured oxides. That one was 1.6 to 1.8 times too high for five of nine films with much La or Zr, and only 0.4 to 0.6 of the four highest measured constants, those of Nb₂O₅, SrTa₂O₆, LaLuO₃ and a bismuth borate.", "electronic_dielectric_constant": 3.63, "static_dielectric_constant": 15.9, "mean_born_charges_e": {"Al": 2.89, "O": -2.16, "Zr": 4.88}}, "run_times": ["r²SCAN+rVV10 relaxation, perturbation theory with a field and Allen–Feldman sums in our DFT code (97 atoms): 376 s on 16 vCPUs (AMD EPYC)."]}